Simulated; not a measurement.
{"formula": "Y3PSe2", "space_group": "P-3m1", "property": "relaxed structure and formation energy", "method": {"name": "r²SCAN", "program": "dft", "known_error": "On compounds other than oxides and halides in our tests, it missed measured formation enthalpies by 0.06 eV per atom and volumes by 1.6% on average. Its competing phases and elements may have used any of our builds. Put on one zero, their energies agreed within 0.13 meV per atom in nine of ten, but about one magnetic run in fifty ended in another state."}, "notes": ["A learned potential took the relaxation's first steps, and DFT finished it. No distortion of lower symmetry was looked for, except any that an order of spins or orbitals brings, so the crystal may be unstable against one.", "The hull is built from a list of measured and predicted phases of these elements, in the same method. Most of those were relaxed by a learned potential and then loosely by DFT, which in a few left the potential's cell as it was.", "In our tests the cohesive energies of 22 transition metals missed by 0.4 eV per atom on average, and a compound carries its elements' errors in proportion.", "The states at the Fermi level are averaged over about 0.1 eV.", "A label such as Y1 counts that element's sites, in the structure's order.", "The formation energy is relative to hcp Y (ferromagnetic in r²SCAN, unlike the real metal; the moments lower that metal by about 40 meV per Y atom), black P (measured enthalpies usually start from red P or else from white P, which lies higher) and trigonal Se."], "values": {"formation_energy_eV_per_atom": -2.029, "energy_above_hull_meV_per_atom": 19, "cohesive_energy_eV_per_atom": 5.5, "band_gap_eV": 0.0, "states_at_fermi_level_per_eV_per_atom": 0.39, "unenhanced_sommerfeld_coefficient_mJ_per_K2_per_mol_of_atoms": 0.92, "density_g_per_cm3": 5.34, "volume_Å3_per_atom": 23.61, "magnetic_order": "none", "dimensions_of_bonding": 3, "is_polar": false, "nearest_neighbours_Å": {"Y–P": 2.78, "Y–Se": 2.88}, "neighbours": {"Y1": "6 Se at 2.88 Å [YSe₆ octahedron]", "Y2": "3 P at 2.78 Å and 3 Se at 2.95 Å [YP₃Se₃ octahedron, angles 86 to 93°]", "P": "6 Y at 2.78 Å", "Se": "6 Y (3 at 2.88 and 3 at 2.95 Å)"}, "shortest_distances_of_other_pairs_Å": {"Y–Y": 3.82}, "lowest_mixture_of_other_formulas": [{"formula": "Y4PSe3", "space_group": "Cmmm", "share_of_atoms": 0.667, "formation_energy_eV_per_atom": -2.047, "structure_is_from": "Alexandria"}, {"formula": "Y2PSe", "space_group": "R-3m", "share_of_atoms": 0.333, "formation_energy_eV_per_atom": -2.048, "structure_is_by_analogy": true}], "energy_above_that_mixture_meV_per_atom": 19}, "structure": {"cell": {"a": 4.042, "c": 10.009}, "sites": [["Y", "1a", 0, 0, 0], ["Y", "2d", "1/3", "2/3", 0.3492], ["P", "1b", 0, 0, 0.5], ["Se", "2d", "1/3", "2/3", 0.8318]], "relaxed_in": "r²SCAN", "before_relaxation": {"source": "a calculated one from the Open Quantum Materials Database", "space_group": "P-3m1", "cell": {"a": 4.054, "c": 10.014}, "sites": [["Y", "1a", 0, 0, 0], ["Y", "2d", "1/3", "2/3", 0.3496], ["P", "1b", 0, 0, 0.5], ["Se", "2d", "1/3", "2/3", 0.8315]]}}, "notes_on_the_results": {"notes": ["Through its 6 Se, Y1 shares edges with 12 Y, and corners with 6 Y (Y–Se–Y 178°). Through its 3 P and 3 Se, Y2 shares edges with 12 Y, and corners with 6 Y (Y–P/Se–Y 178 to 180°).", "Another structure of this formula, one from Alexandria in space group Immm, lies 15 meV per atom below the crystal. That structure has a formation energy of −2.044 eV per atom and 23.6 Å³ per atom, and is listed with 6 atoms in its primitive cell. On its own mesh of k-points, that structure's gap is zero in r²SCAN.", "No lower state came from starting with parallel or opposed spins."]}, "run_times": {"relaxation_and_ground_state": ["The learned potential PET-MAD, first guess at the structure, which DFT may not use (6 atoms): 9 s on 4 vCPUs (Intel Xeon).", "r²SCAN single point, 8 runs: from 5 s (6 atoms, 243 k-points, spin-polarised, light settings) to 10 s (12 atoms, 144 k-points, spin-polarised, light settings) on 4 vCPUs, summing to 55 s.", "r²SCAN single point, 2 runs (12 atoms, 144 k-points, spin-polarised, light settings): 8 to 11 s each on 16 vCPUs (AMD EPYC).", "r²SCAN relaxation (6 atoms, 243 k-points, 5 steps): 11 s on 4 vCPUs (Intel Xeon).", "r²SCAN relaxation (6 atoms, 576 k-points, 4 steps): 6 s on 16 vCPUs (AMD EPYC).", "r²SCAN single point with band energies (6 atoms, 400 k-points, bands at 206 k-points): 16 s on 4 vCPUs (Intel Xeon).", "Together these used 13 vCPU-minutes."]}}